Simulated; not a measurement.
{"formula": "SrMgP2O7", "space_group": "P2_1/c", "property": "elastic stiffness", "method": {"name": "r²SCAN, from the stresses under strains of about 1% with the atoms relaxed, at 0 K", "program": "dft", "known_error": "In our tests of r²SCAN on semiconductors and insulators without moments, the bulk modulus was typically 6% from the measured one (167 crystals), and the shear modulus 4%, mostly too high (57)."}, "notes": ["The constants are the independent ones, in Voigt's notation, with x along a and y in the plane of a and b.", "The first three moduli are a polycrystal's, as Hill's means of Reuss's and Voigt's bounds, and they give the sound speeds and the Debye temperature. The hydrostatic bulk modulus is a single crystal's, in the limit of zero pressure. The minimum conductivity is Cahill's estimate of what vibrations alone would carry in the same solid fully disordered, at high temperature, and isn't the crystal's.", "An elastically stable crystal can still have unstable vibrations.", "The remaining notes are on the crystal's structure and ground state.", "The gap in r²SCAN is typically 20 to 30% too narrow, by our tests."], "values": {"bulk_modulus_GPa": 68.0, "shear_modulus_GPa": 42.9, "young_modulus_GPa": 106, "poisson_ratio": 0.24, "elastically_stable": true, "elastic_constants_GPa": {"C11": 126, "C12": 45.1, "C13": 42.2, "C22": 148, "C23": 37.8, "C33": 102, "C44": 39.1, "C55": 45.6, "C66": 52.7, "C15": -14.8, "C25": -14.2, "C35": 0.1, "C46": -9.7}, "density_g_per_cm3": 3.39, "hydrostatic_bulk_modulus_GPa": 66.4, "bulk_modulus_bounds_GPa": [66.4, 69.6], "shear_modulus_bounds_GPa": [41.5, 44.2], "universal_anisotropy_index": 0.37, "bulk_over_shear_modulus": 1.59, "young_moduli_along_x_y_z_GPa": [98.9, 124, 83.2], "linear_compressibilities_along_x_y_z_per_TPa": [4.71, 3.95, 6.37], "longitudinal_sound_speed_km_per_s": 6.08, "transverse_sound_speed_km_per_s": 3.56, "mean_sound_speed_km_per_s": 3.95, "debye_temperature_K": 503, "minimum_lattice_thermal_conductivity_W_per_m_K": 1.3}, "structure": {"cell": {"a": 5.312, "b": 8.291, "c": 13.748, "beta": 112.15}, "sites": [["Sr", "4e", 0.0077, 0.1609, 0.2213], ["Mg", "4e", 0.2854, 0.6493, 0.6089], ["P", "4e", 0.3355, 0.2, 0.02], ["P", "4e", 0.4218, 0.0352, 0.6672], ["O", "4e", 0.1081, 0.1892, 0.9123], ["O", "4e", 0.203, 0.0635, 0.7109], ["O", "4e", 0.2748, 0.0966, 0.1007], ["O", "4e", 0.312, 0.6165, 0.7642], ["O", "4e", 0.3239, 0.1143, 0.5526], ["O", "4e", 0.3797, 0.668, 0.4773], ["O", "4e", 0.4734, 0.6409, 0.1534]], "relaxed_in": "r²SCAN", "starting_structure": "a measured one from the Crystallography Open Database"}, "ground_state": {"method": "r²SCAN", "program": "dft", "energy_above_hull_meV_per_atom": 0, "magnetic_order": "none"}, "run_times": {"this_property": ["r²SCAN relaxation in a fixed cell for the elastic constants, 9 runs (44 atoms, 36 k-points): from 19 s (2 steps) to 76 s (7 steps) on 16 vCPUs (AMD EPYC), summing to 7.8 min."]}}